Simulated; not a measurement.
{"formula": "CaPd3P", "space_group": "Aea2", "property": "electric field gradients and quadrupole couplings", "method": {"name": "r²SCAN", "program": "dft", "known_error": "In our tests on 74 crystals, 83 quadrupole couplings of various elements lay typically 10% from the measured ones, and within 25% four times in five, though small ones can be far off."}, "notes": ["The gradients are for atoms at rest. Vzz is the tensor's principal value of largest size. A coupling is the size of eQVzz/h, for the isotope's tabulated quadrupole moment Q (Stone, IAEA, INDC(NDS)-0833, 2021). A site's number counts its element's sites in the structure's order."], "caution": "Some of these results are doubtful; see the notes after them.", "values": {"sites": {"Ca1": {"Vzz_1e21_V_per_m2": -0.71, "asymmetry": 0.78, "Vzz_axis": "towards a neighbouring Pd", "isotope": "43Ca", "quadrupole_coupling_size_MHz": 0.701, "highest_NQR_line_MHz": 0.141}, "Ca2": {"Vzz_1e21_V_per_m2": 1.4, "asymmetry": 0.26, "Vzz_axis": "at 90° to its shortest bond (to Pd)", "isotope": "43Ca", "quadrupole_coupling_size_MHz": 1.39, "highest_NQR_line_MHz": 0.295}, "Pd1": {"Vzz_1e21_V_per_m2": null}, "Pd2": {"Vzz_1e21_V_per_m2": null}, "Pd3": {"Vzz_1e21_V_per_m2": null}, "P": {"Vzz_1e21_V_per_m2": -2.64, "asymmetry": 0.68}}}, "structure": {"cell": {"a": 8.895, "b": 9.136, "c": 8.773}, "sites": [["Ca", "4a", 0, 0, 0], ["Ca", "4a", 0, 0, 0.449], ["Pd", "8b", 0.0434, 0.219, 0.7096], ["Pd", "8b", 0.2161, 0.2524, 0.9809], ["Pd", "8b", 0.2221, 0.4497, 0.2298], ["P", "8b", 0.1946, 0.1865, 0.2399]], "relaxed_in": "r²SCAN", "starting_structure": "a calculated one from the Open Quantum Materials Database"}, "ground_state": {"method": "r²SCAN", "program": "dft", "energy_above_hull_meV_per_atom": 0, "magnetic_order": "none"}, "notes_on_the_results": {"notes": ["In 10²¹ V/m², Vzz comes out as −5.9 (asymmetry 0.20) at Pd1, −7.65 (asymmetry 0.17) at Pd2 and −6.9 (asymmetry 0.63) at Pd3. That isn't given as a value, since it's what is left of large parts that cancel, on which our codes have disagreed.", "At P, a coarser mesh of k-points may change the gradient by up to a quarter, or by 0.04 × 10²¹ V/m² where it is small."]}, "run_times": {"this_property": ["r²SCAN single point with electric field gradients, 2 runs (20 atoms): 31 s (256 k-points) and 43 s (500 k-points) on 16 vCPUs (AMD EPYC)."]}}